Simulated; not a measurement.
{"formula": "SrEuH2Br2", "space_group": "P4mm", "property": "magnetic ordering temperature, exchange couplings and magnons", "method": {"name": "r²SCAN+U (U = 5.4 eV on Eu) linear response, with a classical Monte Carlo", "program": "The DFT code and UppASD 6.0.2", "known_error": "It gave 0.5 to 2.9 times the measured one, and came within a quarter for none."}, "notes": ["These values belong to the calculated collinear order, which may well not be the real one, and another order would have others.", "The spins are turned slightly, with all the electrons free to relax, and the energy is mapped on E = −Σ J e·e over pairs of unit vectors, so a positive J favours parallel spins.", "The model leaves out anisotropy, which can hold a collinear order against a small gain.", "The Curie–Weiss temperature is much rougher than an ordering temperature, and can have the wrong sign where couplings compete.", "A coupling's neighbours are the number of such pairs that an atom of its first site has, on average.", "With the same couplings, quantum spins S would have mean-field and Curie–Weiss temperatures (S + 1)/S times as large as these classical ones.", "The model leaves out the spins' dipolar energy, which matters where they order at a few kelvin.", "With a U the couplings and magnons may still be too strong. Classical spins order too low, which can hide that in the temperature.", "The remaining notes are on the crystal's structure and ground state.", "r²SCAN can make the volume of a compound of divalent Eu 5% too small.", "r²SCAN puts europium's filled 4f states too high, so the real gap may be much wider than r²SCAN's.", "r²SCAN can choose the wrong magnetic order, or give one to a crystal that really has none."], "caution": "Some of these results are doubtful; see the notes after them.", "values": {"curie_temperature_K": null, "mean_field_temperature_K": null, "curie_weiss_temperature_K": -7.7, "model_keeps_the_order": false, "magnon_bandwidth_meV": null, "mean_spins_with_what_they_induce_μB": {"Eu": 7.0}, "chief_couplings": [{"pair": "Eu–Eu", "distance_Å": 4.18, "neighbours": 4, "J_meV": -0.5}, {"pair": "Eu–Eu", "distance_Å": 5.91, "neighbours": 4, "J_meV": -0.04}, {"pair": "Eu–Eu", "distance_Å": 7.31, "neighbours": 2, "J_meV": 0.1}]}, "structure": {"cell": {"a": 4.18, "c": 7.31}, "sites": [["Sr", "1a", 0, 0, 0], ["Eu", "1b", 0.5, 0.5, 0.3721], ["H", "2c", 0.5, 0, 0.1894], ["Br", "1a", 0, 0, 0.5305], ["Br", "1b", 0.5, 0.5, 0.8368]], "relaxed_in": "r²SCAN", "starting_structure": "a calculated one from the Open Quantum Materials Database"}, "ground_state": {"method": "r²SCAN", "program": "dft", "energy_above_hull_meV_per_atom": 2, "magnetic_order": "ferromagnetic", "kind_of_order_is_decided_in_this_method": false}, "notes_on_the_results": {"notes": ["Europium's couplings are weak, so they can be sensitive to the PAW data, to the U, and to the orbitals on which that acts, which here are orthogonalised pseudo-atomic ones.", "In this calculation it is an insulator.", "All of one atom's couplings add up to: Eu −2.00 meV. The model fades them out between 7 and 14 Å, and each sum is of the faded ones, though the chief couplings are given whole.", "Cooled in UppASD, the model ends in another collinear order, 2.0 meV per spin below this order. In that state the Eu–Eu pairs at 4.18 Å that are parallel in this order have a mean cosine of −1.00, and the Eu–Eu pairs at 8.42 Å that are parallel in this order have a mean cosine of −1.00.", "In a classical Monte Carlo (UppASD) the cooled state orders at 5.2 K, against 8.0 K in mean field. Since that state isn't the collinear order that was calculated, neither of its temperatures is given as a value. Couplings from small turns may not hold so far from the calculated order, so they suggest only that turning some spins would lower it.", "The response is on a k-mesh of 144 points, with a smearing of 0.05 eV.", "The remaining notes are on the crystal's structure and ground state.", "The magnetic order is undecided, since the lowest states are too close to rank with confidence.", "The gap depends on the order: in r²SCAN and on the same k-points, another state, with opposed spins and no net moment, has a gap that is 0.08 eV wider."]}, "run_times": {"this_property": ["r²SCAN+U single point (6 atoms, 128 k-points, spin-polarised, light settings): 14 s on 4 vCPUs (Intel Xeon).", "r²SCAN+U single point with exchange couplings (6 atoms, 144 k-points, spin-polarised): 3.6 min on 4 vCPUs (Intel Xeon).", "UppASD, classical Heisenberg Monte Carlo temperature scan with the model's ground state (1 spin and 43 couplings per cell, supercells of some thousands of spins): 88 s on 2 vCPUs (AMD EPYC).", "Together these used 18 vCPU-minutes."]}}